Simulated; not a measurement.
{"formula": "Ba2PdGa5", "space_group": "Cmcm", "property": "electric field gradients and quadrupole couplings", "method": {"name": "r²SCAN", "program": "our DFT code", "known_error": "In our tests on 74 crystals, 83 quadrupole couplings of various elements lay typically 10% from the measured ones, and within 25% four times in five, though small ones can be far off."}, "notes": ["The gradients are for atoms at rest. Vzz is the tensor's principal value of largest size. A coupling is the size of eQVzz/h, for the isotope's tabulated quadrupole moment Q (Stone, IAEA, INDC(NDS)-0833, 2021). A site's number counts its element's sites in the structure's order.", "The gradient at Pd is what is left of large parts that cancel. In our repeats of gradients over 0.3 × 10²¹ V/m² that passed our other checks, our DFT code's and VASP's sizes differed by over a quarter at 3 of 36 sites of Pd and 12 of 55 of Pt."], "caution": "Some of these results are doubtful; see the notes after them.", "structure": {"cell": {"a": 4.594, "b": 17.692, "c": 9.362}, "sites": [["Ba", "4a", 0, 0, 0], ["Ba", "4c", 0, 0.201, 0.25], ["Pd", "4c", 0, 0.5611, 0.25], ["Ga", "4c", 0, 0.4148, 0.25], ["Ga", "8f", 0, 0.1852, 0.6113], ["Ga", "8f", 0, 0.3546, 0.5155]], "relaxed_in": "r²SCAN", "starting_structure": "a calculated one from the Alexandria database"}, "values": {"sites": {"Ba1": {"Vzz_1e21_V_per_m2": 8.58, "asymmetry": 0.81, "isotope": "137Ba", "quadrupole_coupling_size_MHz": 49.0, "highest_NQR_line_MHz": 27.0}, "Ba2": {"Vzz_1e21_V_per_m2": -7.35, "asymmetry": 0.86, "isotope": "137Ba", "quadrupole_coupling_size_MHz": 41.9, "highest_NQR_line_MHz": 23.4}, "Pd": {"Vzz_1e21_V_per_m2": 15.6, "asymmetry": 0.2, "isotope": "105Pd", "quadrupole_coupling_size_MHz": 249, "highest_NQR_line_MHz": 74.1}, "Ga1": {"Vzz_1e21_V_per_m2": 7.13, "asymmetry": 0.01, "Vzz_axis": "along a", "isotope": "69Ga", "quadrupole_coupling_size_MHz": 29.5, "highest_NQR_line_MHz": 14.7}, "Ga2": {"Vzz_1e21_V_per_m2": -5.9, "asymmetry": 0.95, "Vzz_axis": "at 24° to its shortest bond (to Ga)", "isotope": "69Ga", "quadrupole_coupling_size_MHz": 24.4, "highest_NQR_line_MHz": 13.9}, "Ga3": {"Vzz_1e21_V_per_m2": 6.11, "asymmetry": 0.45, "Vzz_axis": "at 78° to its shortest bond (to Pd)", "isotope": "69Ga", "quadrupole_coupling_size_MHz": 25.3, "highest_NQR_line_MHz": 13.1}}}, "ground_state": {"method": "r²SCAN", "program": "our DFT code", "energy_above_hull_meV_per_atom": 81, "magnetic_order": "none"}, "notes_on_the_results": {"notes": ["By Löwdin's projections, Ga1's p orbital along the axis of Vzz holds 0.53 electrons, and the two across it 0.68 each on average; Ga2's p orbital along the axis of Vzz holds 0.73 electrons, and the two across it 0.62 each on average; Ga3's p orbital along the axis of Vzz holds 0.62 electrons, and the two across it 0.74 each on average. These counts move charge from anions to cations, so they compare only between sites with like neighbours, and to about 0.03 electron. In our tests an imbalance of under 0.2 electron followed the gradient poorly.", "At Ba1, Ba2 and Pd, a coarser mesh of k-points may change the gradient by up to a quarter, or by 0.04 × 10²¹ V/m² where it is small.", "Where the asymmetry is near 1, Vzz's sign and axis say little."]}, "run_times": {"this_property": ["Our DFT code, r²SCAN single point with electric field gradients, 2 runs (16 atoms): 19 s (270 k-points) and 27 s (540 k-points) on 16 vCPUs (Intel Xeon).", "Our DFT code, r²SCAN single point (16 atoms, 270 k-points): 15 s on 16 vCPUs (AMD EPYC).", "Together these used 16 vCPU-minutes."]}}